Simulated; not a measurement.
{"formula": "Sc4GePTe2", "space_group": "P2/m", "property": "relaxed structure and formation energy", "method": {"name": "r²SCAN", "program": "dft", "known_error": "On compounds other than oxides and halides in our tests, it missed measured formation enthalpies by 0.06 eV per atom and volumes by 1.6% on average. Its competing phases and elements may have used any of our builds. Put on one zero, their energies agreed within 0.13 meV per atom in nine of ten, but about one magnetic run in fifty ended in another state."}, "notes": ["A learned potential took the relaxation's first steps, and DFT finished it. No distortion of lower symmetry was looked for, except any that an order of spins or orbitals brings, so the crystal may be unstable against one.", "The values with spin–orbit coupling rest on a further run, with no atom moved. All the others leave it out.", "The hull is built from a list of measured and predicted phases of these elements, in the same method. Most of those were relaxed by a learned potential and then loosely by DFT, which in a few left the potential's cell as it was.", "In our tests the cohesive energies of 22 transition metals missed by 0.4 eV per atom on average, and a compound carries its elements' errors in proportion.", "The states at the Fermi level are averaged over about 0.1 eV.", "A label such as Sc1 counts that element's sites, in the structure's order.", "The formation energy is relative to hcp Sc (ferromagnetic in r²SCAN, unlike the real metal; the moments lower that metal by about 40 meV per Sc atom), diamond Ge, black P (measured enthalpies usually start from red P or else from white P, which lies higher) and trigonal Te.", "Our list of phases has no other structure of this formula, so none was compared."], "structure": {"cell": {"a": 6.861, "b": 3.961, "c": 7.041, "beta": 108.94}, "sites": [["Sc", "2m", 0.2653, 0, 0.7896], ["Sc", "2n", 0.2402, 0.5, 0.2143], ["Ge", "1a", 0, 0, 0], ["P", "1e", 0.5, 0.5, 0], ["Te", "1f", 0, 0.5, 0.5], ["Te", "1g", 0.5, 0, 0.5]], "relaxed_in": "r²SCAN", "before_relaxation": {"source": "a calculated one from the Alexandria database", "space_group": "P2/m", "cell": {"a": 6.865, "b": 3.957, "c": 7.048, "beta": 108.84}, "sites": [["Sc", "2m", 0.2666, 0, 0.7897], ["Sc", "2n", 0.2415, 0.5, 0.215], ["Ge", "1a", 0, 0, 0], ["P", "1e", 0.5, 0.5, 0], ["Te", "1f", 0, 0.5, 0.5], ["Te", "1g", 0.5, 0, 0.5]]}}, "values": {"formation_energy_eV_per_atom": -1.385, "energy_above_hull_meV_per_atom": 25, "cohesive_energy_eV_per_atom": 4.87, "band_gap_eV": 0.0, "states_at_fermi_level_per_eV_per_atom": 0.33, "unenhanced_sommerfeld_coefficient_mJ_per_K2_per_mol_of_atoms": 0.78, "density_g_per_cm3": 4.94, "volume_Å3_per_atom": 22.63, "magnetic_order": "none", "formation_energy_with_spin_orbit_eV_per_atom": -1.381, "band_gap_with_spin_orbit_eV": 0.0, "states_at_fermi_level_with_spin_orbit_per_eV_per_atom": 0.33, "dimensions_of_bonding": 3, "is_polar": false, "nearest_neighbours_Å": {"Sc–P": 2.68, "Sc–Ge": 2.69, "Sc–Te": 2.97}, "neighbours": {"Sc1": "2 P at 2.68 Å, 1 Ge at 2.69 Å, 3 Te (1 at 2.98 and 2 at 3.00 Å) and 3 Sc (1 at 3.60 and 2 at 3.64 Å)", "Sc2": "1 P at 2.68 Å, 2 Ge at 2.70 Å, 3 Te (2 at 2.97 and 1 at 2.99 Å) and 3 Sc (2 at 3.64 and 1 at 3.68 Å)", "Ge": "6 Sc (2 at 2.69 and 4 at 2.70 Å) [octahedron, angles 85 to 95°]", "P": "6 Sc at 2.68 Å", "Te1": "6 Sc (2 at 2.99 and 4 at 3.00 Å)", "Te2": "6 Sc (4 at 2.97 and 2 at 2.98 Å)"}, "shortest_distances_of_other_pairs_Å": {"Ge–Ge": 3.96}, "lowest_mixture_of_other_formulas": [{"formula": "Sc2GeTe", "space_group": "P6_3/mmc", "share_of_atoms": 0.5, "formation_energy_eV_per_atom": -1.204, "structure_is_by_analogy": true}, {"formula": "Sc2PTe", "space_group": "P6_3/mmc", "share_of_atoms": 0.5, "formation_energy_eV_per_atom": -1.615, "structure_is_by_analogy": true}], "energy_above_that_mixture_meV_per_atom": 25}, "notes_on_the_results": {"notes": ["Through its 2 P and 3 Te, Sc1 shares edges with 8 Sc, and corners with 9 Sc (Sc–P/Te–Sc 84 to 180°). Through its 1 P and 3 Te, Sc2 shares edges with 5 Sc, and corners with 10 Sc (Sc–P/Te–Sc 84 to 180°). That count leaves out Ge.", "No lower state came from starting with parallel spins."]}, "run_times": {"relaxation_and_ground_state": ["The learned potential PET-MAD, first guess at the structure, which DFT may not use (8 atoms): 10 s on 4 vCPUs (AMD EPYC).", "r²SCAN single point, 4 runs (8 atoms): from 13 s (200 k-points, light settings) to 22 s (200 k-points, spin-polarised, light settings) on 4 vCPUs (AMD EPYC), summing to 72 s.", "r²SCAN single point (8 atoms, 480 k-points): 9 s on 16 vCPUs (AMD EPYC).", "r²SCAN relaxation, 2 runs (8 atoms, 4 steps): 12 s (240 k-points) and 15 s (480 k-points) on 16 vCPUs (AMD EPYC).", "r²SCAN single point with band energies (8 atoms, 250 k-points, bands at 354 k-points): 12 s on 16 vCPUs (AMD EPYC).", "r²SCAN single point with density of states (8 atoms, 96 k-points, 768-point k-mesh for the density of states): 9 s on 16 vCPUs (AMD EPYC).", "r²SCAN+SOC single point with density of states (8 atoms, 96 k-points, 768-point k-mesh for the density of states): 26 s on 16 vCPUs (AMD EPYC).", "Together these used 28 vCPU-minutes."]}}